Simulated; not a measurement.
{"formula": "BaNiCo3O8", "space_group": "R-3m", "property": "surface energy and work function", "of": {"face": "(0 1 -1 2)", "terminations": ["2 O, with BaNiCo at 0.27 Å beneath it as cut", "2 O, with 2 Co at 0.28 Å beneath it as cut"]}, "method": {"name": "r²SCAN on a slab", "program": "dft", "known_error": "In our r²SCAN tests on four faces of Fe and Ni, work functions were 0.25 to 1.0 eV too low, and Fe's mean surface energy matched measurement; other magnets' are untested."}, "notes": ["The slab was started in the crystal's magnetic order, and no other was tried at the face.", "The surface stress is rough: in our test on one face of a metal, it went from 0.8 to 1.9 N/m with the mesh and the thickness.", "The cut breaks 7.7 Co–O (1.87 to 1.89 Å), 2.6 Ba–O (2.69 Å) and 2.6 Ni–O (1.87 Å) bonds per nm², for the two new faces together.", "The slab's two sides differ, so its energy and stress are their means, and any pair of numbers is in the order of the terminations.", "In r²SCAN+U (U = 2.4 eV on Ni and 2.3 eV on Co) the crystal has a gap of 0.18 eV. Here it's relaxed and cut without the U, which our slabs keep only for closed shells, or for magnets with a clear gap. The slab's d or f electrons may still have settled in other orbitals than the crystal's, which isn't checked directly.", "The slab's atoms weren't shaken in DFT, so any distortion that orders the orbitals at the face may have been missed. In our tests with a U on six faces whose ions have a choice of orbitals, shaking lowered two surface energies, by 12 and 23%.", "The slab is bare and stoichiometric. A learned potential (PET-OMat) chose its cut and starting positions, from which r²SCAN relaxed it, with its middle held. A reconstruction may have been missed, and no other thickness was tried.", "The remaining notes are on the crystal's structure and ground state.", "Without a U, r²SCAN can turn an insulating oxide or halide with moments into a metal.", "r²SCAN can give a metal moments that are too large, or that the real one lacks, and can choose the wrong order."], "caution": "The crystal's structure or ground state is in some doubt; see the notes after the results.", "values": {"mean_surface_energy_J_per_m2": 1.03, "work_function_eV": [4.49, 5.95], "mean_tensile_surface_stress_averaged_over_directions_N_per_m": 1.3, "outer_atoms_move_out_from_slab_middle_A": [{"O": 0.1}, {"O": 0.1}]}, "structure": {"cell": {"a": 5.599, "c": 18.618}, "sites": [["Ba", "3a", 0, 0, 0], ["Ni", "3b", 0, 0, 0.5], ["Co", "9d", 0.5, 0, 0.5], ["O", "6c", 0, 0, 0.217], ["O", "18h", 0.1678, 0.8322, 0.1149]], "relaxed_in": "r²SCAN", "starting_structure": "a calculated one, made by putting other elements into a structure from the Materials Project or the Crystallography Open Database and relaxing it with the learned potential PET-OMat", "slab": {"atoms": 39, "thickness_A": 12.9, "surface_cell": {"a": 5.6, "b": 7.0, "gamma": 90.0}}}, "ground_state": {"method": "r²SCAN", "program": "dft", "energy_above_hull_meV_per_atom": 0, "magnetic_order": "ferromagnetic", "kind_of_order_is_decided_in_this_method": false}, "notes_on_the_results": {"notes": ["The remaining notes are on the crystal's structure and ground state.", "The magnetic order is undecided, since the lowest states are too close to rank with confidence.", "The ground state's Fermi level lies about 0.2 eV below a gap of about 0.3 eV, with 1 hole between them for every 13 atoms."]}, "run_times": {"this_property": ["The learned potential PET-OMat, first guess at the structure, which DFT may not use (13 atoms): 7 s on 4 vCPUs (AMD EPYC).", "The learned potential PET-OMat, screening and relaxations of candidate slabs, 3 runs (at most 96 atoms): from 2.2 min (1 face) to 4.6 min (12 faces) on 16 vCPUs (AMD EPYC), summing to 10 min.", "r²SCAN relaxation in a fixed cell, 3 runs (spin-polarised, cell with vacuum): from 2.6 min (52 atoms, 28 k-points, 6 steps) to 5.5 min (39 atoms, 42 k-points, 7 steps) on 16 vCPUs, summing to 11 min.", "r²SCAN single point, 6 runs (spin-polarised): from 82 s (13 atoms, 1,280 k-points) to 5.9 min (39 atoms, 100 k-points, cell with vacuum) on 16 vCPUs, summing to 21 min.", "Together these used 11 vCPU-hours.", "These runs were for 3 cuts of its faces together."]}}